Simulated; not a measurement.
{"formula": "CePdH4", "space_group": "Cmcm", "property": "magnetic ground state among collinear orders", "method": {"name": "r²SCAN", "program": "dft", "known_error": "On compounds of Ce, Yb and the actinides in our tests, it told rightly whether a magnet has a net moment or is an antiferromagnet in 29 of 41, and gave moments to 30 of 43 that have no magnetic order. Its competing phases and elements may have used any of our builds. Put on one zero, their energies agreed within 0.13 meV per atom in nine of ten, but about one magnetic run in fifty ended in another state."}, "notes": ["The moments are spins alone, and a site's is that within a sphere whose radius is about 0.4 of its atom's shortest bond.", "r²SCAN leaves the 4f electron of trivalent Ce at the Fermi level, which can make an insulator a metal. A partly filled 4f shell has several states in r²SCAN, and a calculation can end in one that is up to 0.1 eV per atom above the lowest.", "r²SCAN can give a metal moments that are too large, or that the real one lacks, and can choose the wrong order.", "The moment on Ce is the spin alone, without the orbital moment, which opposes the spin and is usually larger."], "caution": "Some of these results are doubtful; see the notes after them.", "structure": {"cell": {"a": 3.906, "b": 12.353, "c": 5.134}, "sites": [["Ce", "4c", 0, 0.3635, 0.25], ["Pd", "4c", 0, 0.0943, 0.25], ["H", "4a", 0, 0, 0], ["H", "4c", 0, 0.5858, 0.25], ["H", "8f", 0, 0.1948, 0.5072]], "relaxed_in": "r²SCAN", "starting_structure": "a calculated one from the Alexandria database"}, "values": {"magnetic_order": "antiferromagnetic", "kind_of_order_is_decided_in_this_method": true, "net_moment_μB_per_formula_unit": 0.0, "site_moments_μB": {"Ce": [0.96, -0.96]}, "list_of_orders": [{"order": "the ground state's order (spins opposed in all of the Ce–Ce pairs at 3.97 Å, half at 4.18 Å, none at 6.44 Å and half at 6.48 Å)", "energy_meV_per_magnetic_atom": -3.9}, {"order": "spins opposed in all of the Ce–Ce pairs at 3.97 Å, none at 4.18 Å, all at 6.44 Å and half at 6.48 Å", "energy_meV_per_magnetic_atom": -1.8}, {"order": "spins opposed in all of the Ce–Ce pairs at 3.97 Å, all at 4.18 Å, all at 6.44 Å and half at 6.48 Å", "energy_meV_per_magnetic_atom": -1.6}, {"order": "spins opposed in none of the Ce–Ce pairs at 3.97 Å, all at 4.18 Å, none at 6.44 Å and none at 6.48 Å", "energy_meV_per_magnetic_atom": -0.3}, {"order": "parallel spins", "energy_meV_per_magnetic_atom": 0}]}, "ground_state": {"method": "r²SCAN", "program": "dft", "energy_above_hull_meV_per_atom": 0}, "notes_on_the_results": {"notes": ["By their coarse meshes of k-points, the list's energies can be several meV off.", "Spins are opposed in all of the Ce–Ce pairs at 3.91 Å and in half at 4.24 Å.", "This is the lowest state found from ten collinear starts. The list's distances and energies, per Ce, are from rougher runs with fewer k-points, on the structure relaxed from parallel spins. With the two compared states relaxed and with the full k-points, this state lies 7.1 meV per Ce below parallel spins. The list leaves out further states, from −0.1 up.", "In its magnetic order, a distortion shifts atoms by up to 0.02 Å, which is averaged out in the structure that is given."]}}